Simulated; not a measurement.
{"formula": "Sc5Ru3", "space_group": "P6_3/mcm", "property": "relaxed structure and formation energy", "method": {"name": "r²SCAN", "program": "dft", "known_error": "On alloys and other crystals with few anions or none in our tests, it missed measured formation enthalpies by 0.05 eV per atom and volumes by 1.5% on average. Its competing phases and elements may have used any of our builds. Put on one zero, their energies agreed within 0.13 meV per atom in nine of ten, but about one magnetic run in fifty ended in another state."}, "notes": ["A learned potential took the relaxation's first steps, and DFT finished it. No distortion of lower symmetry was looked for, except any that an order of spins or orbitals brings, so the crystal may be unstable against one.", "The hull is built from a list of measured and predicted phases of these elements, in the same method. Most of those were relaxed by a learned potential and then loosely by DFT, which in a few left the potential's cell as it was.", "In our tests the cohesive energies of 22 transition metals missed by 0.4 eV per atom on average, and a compound carries its elements' errors in proportion.", "The states at the Fermi level are averaged over about 0.1 eV.", "A label such as Sc1 counts that element's sites, in the structure's order.", "The formation energy is relative to hcp Sc (ferromagnetic in r²SCAN, unlike the real metal; the moments lower that metal by about 40 meV per Sc atom) and hcp Ru.", "The relaxed crystal is itself among the listed phases, one from the Materials Project."], "structure": {"cell": {"a": 7.703, "c": 5.861}, "sites": [["Sc", "4d", "1/3", "2/3", 0], ["Sc", "6g", 0.2588, 0, 0.25], ["Ru", "6g", 0.6029, 0, 0.25]], "relaxed_in": "r²SCAN", "before_relaxation": {"source": "a calculated one from the Materials Project", "space_group": "P6_3/mcm", "cell": {"a": 7.772, "c": 5.861}, "sites": [["Sc", "4d", "1/3", "2/3", 0], ["Sc", "6g", 0.257, 0, 0.25], ["Ru", "6g", 0.5978, 0, 0.25]]}}, "values": {"formation_energy_eV_per_atom": -0.45, "energy_above_hull_meV_per_atom": 93, "cohesive_energy_eV_per_atom": 5.33, "band_gap_eV": 0.0, "states_at_fermi_level_per_eV_per_atom": 0.67, "unenhanced_sommerfeld_coefficient_mJ_per_K2_per_mol_of_atoms": 1.59, "density_g_per_cm3": 5.82, "volume_Å3_per_atom": 18.82, "magnetic_order": "none", "dimensions_of_bonding": 3, "is_polar": false, "nearest_neighbours_Å": {"Sc–Ru": 2.65}, "neighbours": {"Sc1": "6 Ru at 2.78 Å and 8 Sc (2 at 2.93 and 6 at 3.25 Å)", "Sc2": "5 Ru (1 at 2.65, 2 at 2.69 and 2 at 3.12 Å) and 10 Sc (4 at 3.25, 2 at 3.45 and 4 at 3.54 Å)", "Ru": "9 Sc (7 at 2.65 to 2.78 and 2 at 3.12 Å)"}, "shortest_distances_of_other_pairs_Å": {"Ru–Ru": 3.33}, "lowest_mixture_of_other_formulas": [{"formula": "Sc3Ru2", "space_group": "I4/mmm", "share_of_atoms": 0.625, "formation_energy_eV_per_atom": -0.564, "structure_is_by_analogy": true}, {"formula": "Sc2Ru", "space_group": "I4/mmm", "share_of_atoms": 0.375, "formation_energy_eV_per_atom": -0.506, "structure_is_from": "OQMD"}], "energy_above_that_mixture_meV_per_atom": 93}, "notes_on_the_results": {"notes": ["Another structure of this formula, one from Alexandria in space group P4/mmm, lies 92 meV per atom below the crystal. That structure has a formation energy of −0.542 eV per atom and 18.9 Å³ per atom, and is listed with 8 atoms in its primitive cell. On its own mesh of k-points, that structure's gap is zero in r²SCAN.", "No lower state came from starting with parallel or opposed spins."]}, "run_times": {"relaxation_and_ground_state": ["r²SCAN single point, 10 runs: from 18 s (16 atoms, 6×6×6 k-mesh, light settings) to 3.9 min (32 atoms, 108 k-points, spin-polarised, light settings) on 4 vCPUs, summing to 12 min.", "r²SCAN single point, 2 runs (16 atoms, 150 k-points, spin-polarised, light settings): 21 to 28 s each on 16 vCPUs.", "r²SCAN relaxation (16 atoms, 175 k-points, 5 steps): 20 s on 4 vCPUs (AMD EPYC 9R45).", "r²SCAN single point with band energies (16 atoms, 175 k-points, bands at 92 k-points): 56 s on 4 vCPUs (Intel Xeon 6975P-C).", "Together these used 67 vCPU-minutes."]}}